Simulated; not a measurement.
{"formula": "Cr2MnFeAl2", "space_group": "P4mm", "property": "orbital make-up of the electronic states", "method": {"name": "r²SCAN, with Löwdin's projections of the states", "program": "our DFT code", "known_error": "In our tests on 61 crystals, our DFT code and VASP agreed within 0.05 eV on a centre and 1 point on a share nine times in ten, but another choice of orbitals often changes a share by 10 to 60% of itself, and typically moves a centre by 0.1 eV, or by 0.3 for an early metal's d and 0.7 for a metal's p."}, "notes": ["Our DFT code projects the states on free atoms' orbitals, made orthogonal by Löwdin's method, and our own script averages over energy, so counts and shares are approximate.", "A shell's centre is the mean energy of the middle 80% of its filled states, over all its element's atoms, and its marks are the means around their 10% and 90% points. Its count includes its share of the bonds, so a formally empty shell has one too.", "Energies are from the Fermi level, and states are counted down to −12 eV, or −17 for Cr 3d and Al 3p. A shell may have gaps between its marks, so its centre is a mean and needn't be a level. Weight in a distant band can pull a mark far out, and the centre too.", "Densities of states are of both spins, and are converged to about 5%, except beside narrow peaks and in dips. Those at the Fermi level are averaged over about 0.1 eV, so beside a steep edge they take in its tail.", "The rest of the states lies in shells that aren't named, such as most elements' outer s, or in no orbital, as between the atoms. Most metals' empty p shells aren't projected on, so their neighbours' counts and shares take in part of that weight.", "The remaining notes are on the crystal's structure and ground state.", "r²SCAN puts the magnetic metals Cr, Fe and Co too low in energy beside many of their compounds, so one that has been made can seem unstable, most of all where that element is among its competing phases.", "r²SCAN can give a metal moments that are too large, or that the real one lacks, and can choose the wrong order.", "r²SCAN's large moments on Cr made several metals' volumes over 5% too large in our tests."], "caution": "The crystal's structure or ground state is in some doubt; see the notes after the results.", "structure": {"cell": {"a": 2.963, "c": 9.344}, "sites": [["Cr", "1a", 0, 0, 0], ["Cr", "1a", 0, 0, 0.3427], ["Mn", "1b", 0.5, 0.5, 0.5209], ["Fe", "1b", 0.5, 0.5, 0.8491], ["Al", "1a", 0, 0, 0.6993], ["Al", "1b", 0.5, 0.5, 0.1687]], "relaxed_in": "r²SCAN", "starting_structure": "a calculated one, made by putting other elements into a structure from the Materials Project or the Crystallography Open Database and relaxing it with the learned potential PET-OMat"}, "values": {"filled_shells": {"Cr 3d": {"electrons_per_atom": 5.1, "centre_eV": -2.28, "lower_mark_eV": -4.2, "upper_mark_eV": -0.8}, "Mn 3d": {"electrons_per_atom": 5.6, "centre_eV": -3.07, "lower_mark_eV": -4.3, "upper_mark_eV": -1.0}, "Fe 3d": {"electrons_per_atom": 6.9, "centre_eV": -2.28, "lower_mark_eV": -4.0, "upper_mark_eV": -0.6}, "Al 3p": {"electrons_per_atom": 2.5, "centre_eV": -3.62, "lower_mark_eV": -7.1, "upper_mark_eV": -1.0}}, "states_at_the_fermi_level_per_eV_per_atom": 0.44, "mean_states_per_eV_per_atom_in_ranges_from_the_fermi_level": {"−1.5 to 0 eV": 0.82, "−0.3 to 0 eV": 0.39, "0 to 0.3 eV": 0.48, "0 to 1.5 eV": 0.7}, "shares_at_the_fermi_level_percent": {"Cr 3d": 36, "Fe 3d": 29, "Mn 3d": 14, "Al 3p": 9, "the rest": 12}, "states_at_the_fermi_level_per_eV_per_atom_of_its_element": {"Cr 3d": 0.47, "Mn 3d": 0.37, "Fe 3d": 0.76, "Al 3p": 0.11}}, "ground_state": {"method": "r²SCAN", "program": "our DFT code", "energy_above_hull_meV_per_atom": 133, "magnetic_order": "antiferromagnetic"}, "notes_on_the_results": {"notes": ["Within 1.5 eV of the Fermi level the density of states, per eV and atom and averaged over about 0.1 eV, is highest (1.14) at the lower end of that range. Within 1.5 eV of the Fermi level it is lowest (0.34) at −0.25 eV.", "The remaining notes are on the crystal's structure and ground state.", "In its magnetic order, a distortion strains the crystal by up to 0.9%, which is averaged out in the structure that is given."]}, "run_times": {"this_property": ["Our DFT code, r²SCAN single point with density of states (12 atoms, 9×9×9 k-mesh, 16×16×16 k-mesh for the density of states, spin-polarised): 1.9 min on 16 vCPUs (AMD EPYC)."]}}